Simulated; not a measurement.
{"step": "Al(CH3CH(CH2)CH3)3Cl* → Al(CH3CH(CH2)CH3)3* + Cl*", "abbreviations": {"CH3CH(CH2)CH3": "isobutyl, C4H9"}, "face": "Al₃Sc(111)", "about": "Part of a network of reactions for the thermal atomic layer deposition of Al3Sc on itself. The slab was cut from the crystal at rev-vdW-DF2's lattice (a = 4.094 Å), and is 7.3 Å thick, with its lowest 50% of atoms held and Al and Sc outermost. In rev-vdW-DF2 it had the lowest surface energy of 9 endings of 5 low-index faces that aren't polar, each in its smallest cell, at chemical potentials midway between those of the film's equilibria with its two neighbouring solids. In rev-vdW-DF2's tests of this slab with Cl, CO and an adatom, a finer k-mesh than the energies' moved an energy of adsorption by up to 0.03 eV (2.3%), a wider cell (where the site was the same) by 0.04 eV (2.8%), and more held layers by 0.11 eV (7.6%), where the percentages are of those energies' mean size.", "method": "Plane-wave PAW DFT in our DFT code. rev-vdW-DF2 made the structures and vibrations, from starts that learned potentials proposed, and r²SCAN+rVV10, optB88-vdW and RPBE are single points on those structures. optB88-vdW is close kin to rev-vdW-DF2, so their agreement shows little, and RPBE has no dispersion, so it binds large fragments too weakly. A star marks what is adsorbed. Each fragment is alone in its cell on a clean face, where a film that grows is crowded and rough. Energies are electronic, with no zero-point energy unless they say so. The slab is Al84Sc28, with its lowest 56 atoms held, in a cell of 2.03 nm² by 27.5 Å, with a dipole correction. Its k-mesh is 2×2 shifted for structures and 2×2 shifted for energies, which are extrapolated from a Gaussian smearing of 0.2 eV. Each energy had a search for lower electronic states. rev-vdW-DF2's also tested for a magnet, and the other methods have spin only where it found one. Wavenumbers are with the slab held still, so by the reduced mass the stretch of a bond to one of its atoms is too low, by up to about half where that atom is much the lighter. Reactants and products are each at their lowest found, and apart, from runs that aren't among those timed here. For a metal complex that any cycle doses, a whole silane, H2, O2, O3 and N2O, that is only among the forms in which it lands from the gas. Atoms count as bonded within 1.22 times the sum of their covalent radii plus 0.1 Å, and hollows of different stacking aren't told apart.", "search": "The learned potential PET-MAD began 18 scans and 40 guesses with the bonds half made, and refined the lowest, which it also tried at 24 other places. Another learned potential climbed from 32 copies of the lowest tops. DFT tried 4 of the lowest paths, and a lower one may exist. Moves between sites and conformers are taken to be faster than the step. One calculator jumped between all these structures, which is the likely cause of any warning on its trajectory's energy.", "known_errors": ["Against 15 barriers of small molecules on Ru, Rh, Ir and NiAl, derived from measurements (three are those of functionals that match molecular beams, one of them RPBE), the mean absolute error was 0.41 eV (46% of the mean size) in rev-vdW-DF2, 0.50 (55%) in r²SCAN+rVV10, 0.35 (39%) in optB88-vdW and 0.16 (18%) in RPBE. On average rev-vdW-DF2 put the 7 from the gas 0.56 eV (77%) too low, the 5 splittings on the surface 0.29 eV (31%) too low and the 3 recombinations 0.28 eV (22%) too high. In rev-vdW-DF2, 29 differences between them of over 0.2 eV (0.87 on average) were 58% off, and 86% had the right sign. So rev-vdW-DF2 missed our pass mark (0.2 eV and 25%, with differences under 50% off and 85% right in sign). RPBE met it. Trends between faces are barely tested. No measured case had a halogen, a precursor or a large ligand, or was on Mo or a silicide.", "In all 26 whole reactions that were checked against tabulated enthalpies (of metal halides, carbonyls and RuO₄), all four methods put the way from the gaseous precursor to the film too far uphill, by a mean 1.6 to 1.9 eV a molecule (47% to 57% of the mean size). Their spread doesn't show this error, and how it's shared among the steps is unknown.", "A random 162 steps were searched again on PET-MAD alone, about three times as hard and from another seed. In rev-vdW-DF2 its top was over 0.1 eV lower (about 14% of a typical barrier) in 24, and that much higher in 11. Only 10 of the lower ones were converged saddles that lead to the products, and those were at most 0.5 eV lower.", "As a test of the program alone, VASP made r²SCAN+rVV10 single points on the same structures for 1099 steps of smaller fragments without spin. Its barriers differed from our DFT code's by a mean 0.004 eV (0.6% of their mean size), and by at most 0.03."], "outcome": "On the lowest proposed path DFT couldn't converge this step's saddle, so the barrier is only an estimate, which may be too high or too low. The top is no stationary point: DFT relaxed it with its reacting coordinates held where PET-MAD's path was highest, and with springs on any other bond within the adsorbate that was about to part. ", "reaction_energy_eV": {"rev-vdW-DF2": -0.42, "r²SCAN+rVV10": -0.45, "optB88-vdW": -0.3, "RPBE": -0.16, "range": "0.29 eV, 87% of their mean size (0.15 eV without RPBE)", "signs": "agree"}, "in_rev-vdW-DF2": {"apart": {"Al(CH3CH(CH2)CH3)3Cl*": "Cl to 1 Sc", "Al(CH3CH(CH2)CH3)3*": "Al to 1 Al and 1 Sc; C to 1 Sc; H to 1 Sc", "Cl*": "Cl to 1 Al and 1 Sc"}, "at_the_top": {"bonds_to_the_slab_Å": {"Cl41–Al(s)": [2.44], "Cl41–Sc(s)": [2.55]}, "own_bonds_Å": {"Al1–C2": 1.99, "C2–C5": 1.53, "C5–C7": 1.53, "C5–C11": 1.53, "Al1–C15": 1.99, "C15–C18": 1.54, "C18–C20": 1.53, "C18–C24": 1.53, "Al1–C28": 2.02, "C28–C31": 1.55, "C31–C33": 1.53, "C31–C37": 1.53}, "bader_charge_e": -1.02, "bader_charges_e": {"Al1": 2.18, "C2": -0.67, "C5": 0.08, "C7": 0.01, "C11": 0.02, "C15": -0.67, "C18": 0.1, "C20": 0.02, "C24": 0.02, "C28": -0.69, "C31": 0.08, "C33": 0.01, "C37": 0.02, "Cl41": -0.82}, "work_function_eV": {"clean": 4.43, "with_it": 4.26}, "d_band_centre_of_the_bonded_atoms_when_clean_eV": 1.96, "largest_move_of_a_slab_atom_Å": 0.2}}, "notes": ["Whatever has over nine atoms other than H is in a wider cell than the rest. Each energy is taken against its own cell's clean slab."], "run_times": ["a search for a fragment's poses with the learned potential PET-MAD (153 atoms): 2,123 s on 16 vCPUs (Intel Xeon).", "a search for a step's saddles with the learned potential PET-MAD (153 atoms): 3,702 s on 16 vCPUs (AMD EPYC).", "rev-vdW-DF2 search for a saddle and its ends in our DFT code, with the learned potential PET-MAD choosing the steps, 2 runs (153 atoms): 1,513 to 3,175 s each on 16 vCPUs (AMD EPYC).", "rev-vdW-DF2 relaxation of a slab in our DFT code (112 atoms): 53 s on 16 vCPUs (AMD EPYC).", "rev-vdW-DF2 single point on a slab in our DFT code, with a search for lower electronic states, 3 runs (112 to 153 atoms): 47 to 405 s each on 16 vCPUs (AMD EPYC).", "r²SCAN+rVV10 single point on a slab in our DFT code, with a search for lower electronic states, 2 runs (112 to 153 atoms): 153 to 159 s each on 16 vCPUs (AMD EPYC).", "optB88-vdW single point on a slab in our DFT code, with a search for lower electronic states, 2 runs (112 to 153 atoms): 37 to 64 s each on 16 vCPUs (AMD EPYC).", "RPBE single point on a slab in our DFT code, with a search for lower electronic states, 2 runs (112 to 153 atoms): 37 to 40 s each on 16 vCPUs (AMD EPYC).", "searches for saddles and their ends with a learned potential, and not DFT (153 atoms): 21 s on one shared H100.", "rev-vdW-DF2 force constants of an adsorbate by finite differences in our DFT code, 7 runs (153 atoms): 697 to 2,676 s each on 16 vCPUs (AMD EPYC, Intel Xeon)."]}